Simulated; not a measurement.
{"formula": "BaLa4In5", "space_group": "P4/mmm", "property": "electric field gradients and quadrupole couplings", "method": {"name": "r²SCAN", "program": "dft", "known_error": "In our tests on 74 crystals, 83 quadrupole couplings of various elements lay typically 10% from the measured ones, and within 25% four times in five, though small ones can be far off."}, "notes": ["The gradients are for atoms at rest. Vzz is the tensor's principal value of largest size. A coupling is the size of eQVzz/h, for the isotope's tabulated quadrupole moment Q (Stone, IAEA, INDC(NDS)-0833, 2021). A site's number counts its element's sites in the structure's order.", "Spin–orbit coupling is left out, which can move the gradients at and beside In. In our tests it moved some heavy elements' by next to nothing, and Bi's in Bi₂Se₃ by over half."], "caution": "Some of these results are doubtful; see the notes after them.", "structure": {"cell": {"a": 4.021, "c": 20.034}, "sites": [["Ba", "1a", 0, 0, 0], ["La", "2g", 0, 0, 0.2086], ["La", "2g", 0, 0, 0.4031], ["In", "1d", 0.5, 0.5, 0.5], ["In", "2h", 0.5, 0.5, 0.1178], ["In", "2h", 0.5, 0.5, 0.3071]], "relaxed_in": "r²SCAN", "starting_structure": "a calculated one from the Alexandria database"}, "values": {"sites": {"Ba": {"Vzz_1e21_V_per_m2": -6.19, "asymmetry": 0.0, "isotope": "137Ba", "quadrupole_coupling_size_MHz": 35.3, "highest_NQR_line_MHz": 17.7}, "La1": {"Vzz_1e21_V_per_m2": 4.02, "asymmetry": 0.0, "isotope": "139La", "quadrupole_coupling_size_MHz": 20.0, "highest_NQR_line_MHz": 4.29}, "La2": {"Vzz_1e21_V_per_m2": 1.31, "asymmetry": 0.0, "isotope": "139La", "quadrupole_coupling_size_MHz": 6.54, "highest_NQR_line_MHz": 1.4}, "In1": {"Vzz_1e21_V_per_m2": 0.81, "asymmetry": 0.0, "Vzz_axis": "along c", "isotope": "115In", "quadrupole_coupling_size_MHz": 15.1, "highest_NQR_line_MHz": 2.52}, "In2": {"Vzz_1e21_V_per_m2": -0.54, "asymmetry": 0.0, "Vzz_axis": "along c", "isotope": "115In", "quadrupole_coupling_size_MHz": 10.2, "highest_NQR_line_MHz": 1.69}, "In3": {"Vzz_1e21_V_per_m2": 2.36, "asymmetry": 0.0, "Vzz_axis": "along c (towards a neighbouring In)", "isotope": "115In", "quadrupole_coupling_size_MHz": 44.0, "highest_NQR_line_MHz": 7.34}}}, "ground_state": {"method": "r²SCAN", "program": "dft", "energy_above_hull_meV_per_atom": 32, "magnetic_order": "none"}, "notes_on_the_results": {"notes": ["At In2, a coarser mesh of k-points changes the gradient by 8%.", "By Löwdin's projections, In1's p orbital along the axis of Vzz holds 0.71 electrons, and the two across it 0.73 each on average; In2's p orbital along the axis of Vzz holds 0.71 electrons, and the two across it 0.70 each on average; In3's p orbital along the axis of Vzz holds 0.69 electrons, and the two across it 0.73 each on average. These counts move charge from anions to cations, so they compare only between sites with like neighbours, and to about 0.03 electron. In our tests an imbalance of under 0.2 electron followed the gradient poorly.", "At Ba, La1 and La2, a coarser mesh of k-points may change the gradient by up to a quarter, or by 0.04 × 10²¹ V/m² where it is small."]}, "run_times": {"this_property": ["r²SCAN single point with electric field gradients, 2 runs (10 atoms): 12 s (576 k-points) and 20 s (1,200 k-points) on 16 vCPUs (AMD EPYC).", "r²SCAN single point (10 atoms, 288 k-points): 36 s on 4 vCPUs (AMD EPYC).", "Together these used 11 vCPU-minutes."]}}